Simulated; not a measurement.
{"formula": "BaCuO2", "space_group": "Cmcm", "property": "band gap and magnetic moments under pressure", "method": {"name": "r²SCAN, from cells of slightly less and more volume with the shape and atoms relaxed, at 0 K", "program": "dft", "known_error": "In our tests of r²SCAN on nine mostly stiff crystals without moments, the gap's dE/d ln V was on average 1.0 eV from the measured one and its dE/dP 7 meV per GPa, though a soft crystal's error per GPa can be many times that, and those tests say nothing of a magnet's slopes."}, "notes": ["The remaining notes are on the crystal's structure and ground state.", "r²SCAN can choose the wrong magnetic order, or give one to a crystal that really has none."], "caution": "The crystal's structure or ground state is in some doubt; see the notes after the results.", "values": {"gap_slope_with_pressure_meV_per_GPa": -19.4, "gap_slope_with_log_volume_eV": 1.54, "least_direct_gap_slope_with_log_volume_eV": 1.76, "log_moment_slope_with_log_volume": 0.06, "hydrostatic_bulk_modulus_GPa": 79.6}, "measured": ["Measured on BaCuO2 (Im-3m): bulk modulus 114 GPa."], "structure": {"cell": {"a": 5.884, "b": 9.268, "c": 4.752}, "sites": [["Ba", "4c", 0, 0.3487, 0.25], ["Cu", "4a", 0, 0, 0], ["O", "8g", 0.2247, 0.0891, 0.25]], "relaxed_in": "r²SCAN", "starting_structure": "a calculated one from the Alexandria database"}, "ground_state": {"method": "r²SCAN", "program": "dft", "energy_above_hull_meV_per_atom": 21, "band_gap_eV": 1.18, "magnetic_order": "antiferromagnetic"}, "notes_on_the_results": {"notes": ["With 2% less and more volume (steps of 0.02 in ln V), and the shape and atoms relaxed, in the same magnetic order, the pressure changes by +1.67 and −1.52 GPa, which is a bulk modulus of 79.6 GPa. Each 1% of volume changes a by 0.35%, b by 0.22% and c by 0.43%.", "The r²SCAN gap changes by −32 meV when squeezed and by +30 meV when stretched, so dE/d ln V is 1.54 eV and dE/dP is −19.4 meV per GPa.", "The least direct gap changes by −36 meV when squeezed and by +35 meV when stretched, so its dE/d ln V is 1.76 eV and its dE/dP is −22.1 meV per GPa.", "The integral of the spin density's size, which is 0.29 μB per atom, changes by −0.11% when squeezed and by +0.11% when stretched, so d ln m/d ln V is 0.06.", "The remaining notes are on the crystal's structure and ground state.", "The crystal lies 21 meV per atom above another structure of this formula, one from the Materials Project in space group Cmcm too but with its atoms arranged differently.", "Without a U, the gap in r²SCAN of a compound with moments on an open d shell can be several times too narrow."]}, "run_times": {"this_property": ["r²SCAN relaxation in a fixed cell, 7 runs (16 atoms, 150 k-points, spin-polarised): from 13 s (1 step) to 29 s (4 steps) on 16 vCPUs (AMD EPYC), summing to 2.7 min.", "r²SCAN single point with band energies, 3 runs (16 atoms, 150 k-points, bands at 45 k-points, spin-polarised): 16 to 26 s each on 16 vCPUs (AMD EPYC), summing to 60 s.", "Together these used 59 vCPU-minutes."]}}